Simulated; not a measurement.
{"formula": "GeS", "space_group": "Pnma", "property": "an insulator's quasiparticle gap, as photoemission measures it", "method": {"name": "G₀W₀, starting from the crystal as relaxed in r²SCAN+rVV10", "program": "dft", "settings": {"start": "r²SCAN"}, "as_run": ["G₀W₀ from r²SCAN, by the DFT code, on the structure that r²SCAN+rVV10 relaxed in the DFT code, with the screening's full dependence on frequency and without spin–orbit coupling or phonons."], "by_quantity": ["band gap, least direct gap: G₀W₀ from r²SCAN"], "in_general": "One step of many-body perturbation theory corrects a starting functional's band edges for screened exchange and correlation. Excitons, phonons and spin–orbit coupling, which usually lower absorption edges, are left out. Started from r²SCAN it averaged 0.1 eV above 24 simple solids' measured gaps, and started from HSE06 0.3, scattering by 0.2. From r²SCAN, shallow filled d levels left gaps too narrow, by 1.4 eV in CuCl and 0.5 in ZnO, probably partly because our basis is incomplete. The DFT code calculates the quasiparticle levels. Our own scripts extrapolate them in plane waves and k-points, interpolate the corrections onto the crystal's denser bands, and for heavy atoms may estimate spin–orbit coupling from its effect in r²SCAN."}, "notes": ["G₀W₀ from r²SCAN, by the DFT code, on the structure that r²SCAN+rVV10 relaxed in the DFT code, with the screening's full dependence on frequency and without spin–orbit coupling or phonons."], "structure": {"cell": {"a": 10.574, "b": 3.604, "c": 4.424}, "sites": [["Ge", "4c", 0.1244, 0.25, 0.1302], ["S", "4c", 0.3476, 0.25, 0.9902]], "relaxed_in": "r²SCAN+rVV10", "starting_structure": "a measured one from the Crystallography Open Database"}, "values": {"band_gap_by_G₀W₀_from_r²SCAN_in_eV": 1.84, "least_direct_gap_by_G₀W₀_from_r²SCAN_in_eV": 1.84, "excess_of_the_least_direct_gap_over_the_band_gap_by_G₀W₀_from_r²SCAN_in_eV": 0}, "notes_on_the_results": {"notes": ["Band gap by G₀W₀: 1.84 eV, direct, at Γ. Other k-points, in another valley or along a flat band, lie so near an edge in energy that whether the gap is direct is too close to tell. Taken at face value, the conduction band is about as high at a point near k = (0, 0.33, 0) as at Γ. Here k is in the reciprocal axes of the conventional cell.", "In r²SCAN without rVV10, G₀W₀'s two edge states lie 1.31 eV apart. With bare exact exchange in place of r²SCAN's exchange and correlation they would lie 6.3 eV apart, so screening takes back 4.5 eV. The quasiparticles' weights Z are 0.76 at the top and 0.79 at the bottom.", "Convergence: 96 k-points, with the screening and the empty bands cut off at 100 eV, give an unconverged 1.68 eV. Extrapolating the mesh, from 64 and 96 points, changes that by −0.02 eV. Extrapolating the basis, by runs with harder PAW files and cutoffs of up to 260 eV on a coarser mesh, and by a remainder that is fitted to higher cutoffs in small cells, changes it by +0.17 eV. The numerical error is about ±0.06 eV, mostly from the basis.", "Spin–orbit coupling changes r²SCAN's gap by under 0.02 eV."], "on_the_method": {"caveats": ["The numerical error is about ±0.06 eV, mostly from the basis."], "uncertainty_of_the_calculation": {"band gap": "0.06 eV"}}}, "run_times": {"this_calculation": ["G₀W₀@r²SCAN quasiparticle energies with their ground state, 2 runs (8 atoms, 423 bands, 100 eV screening cutoff): 8.7 min (96 k-points) and 8.8 min (64 k-points) on 16 vCPUs (Intel Xeon).", "G₀W₀@r²SCAN quasiparticle energies with their ground state, 4 runs (8 atoms, 6 k-points): from 20 s (423 bands, 100 eV screening cutoff) to 8.4 min (1,645 bands, 260 eV screening cutoff) on 4 vCPUs (Intel Xeon), summing to 11 min.", "r²SCAN+rVV10 single point with band energies (8 atoms, 60 k-points, bands at 39 k-points): 6 s on 4 vCPUs (Intel Xeon).", "r²SCAN single point, 2 runs (8 atoms): 4 s (60 k-points) and 7 s (240 k-points) on 4 vCPUs (Intel Xeon).", "r²SCAN single point with band energies, 2 runs (8 atoms, 60 k-points): 5 s (bands at 14 k-points) and 9 s (bands at 100 k-points) on 4 vCPUs (Intel Xeon).", "r²SCAN+SOC single point with band energies (8 atoms, 60 k-points, with a search for the band edges over many further k-points): 53 s on 16 vCPUs (AMD EPYC).", "Together these used 5.7 vCPU-hours."]}}